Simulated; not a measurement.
{"property": "core-level binding energies and their shifts (XPS)", "surface": "Ru(0001), with a full layer of H in fcc hollows", "species": "ClF3 (chlorine trifluoride), after a reaction on the surface. It is split into ClF2 (bonded to the surface's Ru) and F (bonded to the surface's Ru). Within the adsorbate 1 Cl–F bond opened. Within the slab 5 Ru–H bonds opened and 1 Ru–H and 1 H–H bonds formed.", "structure_from": "r²SCAN+rVV10 in our DFT code relaxed it, after a search with a learned potential. That search was for the whole adsorbate and met this product on the way, so other products may lie lower, and the barrier to it wasn't calculated. In that functional it lies at -2.97 eV from the clean slab and the free adsorbate.", "series": ["Core levels of the products of the adsorption of fluorinating gases on Ru(0001), with a full layer of H in fcc hollows, changing the gas", "Core levels of the products of the adsorption of the compounds MF3 on Ru(0001), with a full layer of H in fcc hollows, changing the central atom M", "Core levels of the products of the adsorption of ClF3 on Ru(0001), changing how the surface is ended"], "slab": "The slab was cut from the bulk crystal, with 4 atomic layers. The lowest 2 are held at the bulk's places. Here its cell has 64 Ru, 16 H, Cl and 3 F in all, on 1.01 nm², which makes 0.99 of the added species per nm².", "definition": "A binding energy is the energy that takes one electron out of that atom's core shell, with the other electrons relaxed and the nuclei held, as in the main line of an X-ray photoelectron spectrum (XPS). It counts from the Fermi level. For a shift from a gas, the clean face's work function is added. A shift is this line less the other, so that a positive one is a higher binding energy. Its initial-state part is the change in the depth of the shell's Kohn–Sham level without a hole, and its final-state part is the rest, which is negative where the hole is better screened. Satellites, multiplets and vibrations are left out.", "method": "Plane-wave PAW DFT in VASP 6.6.1, in r²SCAN, RPBE and PBEsol, all on that one structure, with a cutoff of 450 eV, real-space projectors, Gaussian smearing of 0.15 eV, a shifted 3×3 mesh, and the Coulomb kernel cut off across the vacuum. The PAW files are Ru, H, Cl_GW and F. Each energy is the difference of two self-consistent total energies, with and without the hole (ΔSCF). The hole is spherical and has no spin, and the rest of the core is frozen. The runs have no spin. The electron goes to the Fermi level. Our own classical correction, for a charge and its mirror image with the calculated dipole, takes out the repulsion of the hole's periodic images. Charges are Bader's, from critic2, and count the hole's own. They're only a rough guide to a shift, since a hole makes its atom's basin swell, and the border between two atoms of one element moves easily. So a species' gain of Bader electrons overstates what the hole draws from the slab, most of all where its atom is bonded to the surface. A bond here is a distance within about 0.4 Å of the sum of two covalent radii.", "scale": "The calculation gives only differences, so each functional is made to match one measured line of each element, which no shift depends on: Cl 2p3/2 at 207.39 eV in HCl gas (as given by Beach, 1985); F 1s at 694.31 eV in HF gas (as given by Beach, 1985); Ru 3d5/2 at 280 eV from the Fermi level in ruthenium (as given by the X-Ray Data Booklet).", "known_errors": "Our lab check was on faces of metals, clean and with atoms or small molecules. r²SCAN missed 19 measured shifts of the substrate's own top atoms by 0.07 eV on average, or 20% of their mean size (RPBE by 0.06 eV and PBEsol by 0.06 eV), and by 0.1 at most, and had the right sign in 15 of the 15 of 0.2 eV or more. It missed 34 binding energies by 0.20 eV on average, or 0.05% (RPBE by 0.26 eV and PBEsol by 0.27 eV), and by 0.7 at most. In a change of those from one species or surface to another it missed by 0.29 eV, or 23% of the changes' mean size. That met our own marks. It had no case like this one, with such a species on this sort of substrate, so these values' errors may be larger. On the molecules by which we chose the PAW files, r²SCAN's shifts differed on average from those of all-electron PySCF, whose whole core relaxes, by 0.09 eV for Cl (3%; 7 molecules; 0.03 eV in the final-state part alone), 0.03 eV for F (3%; 8 molecules; 0.01 eV in the final-state part alone) and 0.34 eV for Ru (5%; 3 molecules; 0.07 eV in the final-state part alone). In tests on Al, Cu or Ru, a line moved by 0.02 eV on average and 0.07 at most with the holes twice as far apart, at the same coverage (6 holes, in PBEsol); by 0.01 eV on average and 0.02 at most with a finer k-mesh (6 holes, in PBEsol); by 0.04 eV on average and 0.14 at most with a cutoff of 600 eV and exact projectors (6 holes, in r²SCAN). At the top of a tall species the holes' distance moved one by 0.11 eV. No thicker slab of a metal was tested. No shift of a surface species from a free molecule was checked against measurements, and such a one also has the error of the face's vacuum level. The lines are for this coverage, and include the field of the species in the other cells. In three PBEsol tests outside metals, a quarter of the coverage moved a line by 0.14 to 0.37 eV, or 14 to 27% of the species' change to the vacuum level. A line also depends on its structure: bonds 0.02 Å shorter moved one molecule's Hf 4f by 0.22 eV.", "not_calculated": "The lines of 1 further sort of atom in or beside the species.", "substrate": {"about": "Its own lines are of a hole in a supercell of 96 atoms of the bulk crystal, at the slab's calculated lattice. The scales' crystals have lattices of their own, so even a pure metal's line can differ a little from the one that sets its scale.", "binding_energy_eV": {"Ru 3d5/2": {"r²SCAN": 279.99, "RPBE": 280.0, "PBEsol": 279.99}}, "clean_face's_work_function_eV": {"r²SCAN": 5.0, "RPBE": 4.84, "PBEsol": 5.03}, "work_function_with_the_species_in_r²SCAN_eV": 5.74}, "lines": [{"line": "Cl 2p3/2", "atom": "Cl1", "which_is": "Cl in ClF, bonded to F, and to Ru of the surface", "atoms_like_it_with_itself": 1, "bond_lengths_ang": {"F": [1.72], "surface Ru": [2.6]}, "height_over_the_clean_face's_outermost_heavy_atom_ang": 2.6, "binding_energy_eV": {"r²SCAN": 199.24, "RPBE": 199.23, "PBEsol": 199.29}, "shifts": [{"from": "free ClF3's Cl bonded to 3 F", "eV": {"r²SCAN": -8.54, "RPBE": -8.42, "PBEsol": -8.26}, "initial-state_part_in_r²SCAN_eV": -4.18, "final-state_part_in_r²SCAN_eV": -4.36}], "in_r²SCAN": {"bader_charge_without_and_with_the_hole_e": [0.41, 0.47], "species'_gain_of_bader_electrons_with_the_hole": 0.89, "correction_for_the_hole's_images_already_included_eV": 0.0}}, {"line": "F 1s", "atom": "F2", "which_is": "F, bonded to Ru of the surface", "atoms_like_it_with_itself": 1, "bond_lengths_ang": {"surface Ru": [2.01]}, "height_over_the_clean_face's_outermost_heavy_atom_ang": 1.9, "binding_energy_eV": {"r²SCAN": 681.9, "RPBE": 681.97, "PBEsol": 682.15}, "shifts": [{"from": "free ClF3's F bonded to Cl (the mean of 3 such atoms, at 693.16 eV in r²SCAN, which lie from 692.35 to 694.77)", "eV": {"r²SCAN": -6.26, "RPBE": -6.19, "PBEsol": -6.0}, "initial-state_part_in_r²SCAN_eV": -2.97, "final-state_part_in_r²SCAN_eV": -3.29}], "in_r²SCAN": {"bader_charge_without_and_with_the_hole_e": [-0.64, -0.03], "species'_gain_of_bader_electrons_with_the_hole": 0.46, "correction_for_the_hole's_images_already_included_eV": -0.01}}, {"line": "F 1s", "atom": "F3", "which_is": "F, bonded to Ru of the surface", "atoms_like_it_with_itself": 1, "bond_lengths_ang": {"surface Ru": [2.1]}, "height_over_the_clean_face's_outermost_heavy_atom_ang": 2.1, "binding_energy_eV": {"r²SCAN": 682.49, "RPBE": 682.54, "PBEsol": 682.71}, "shifts": [{"from": "free ClF3's F bonded to Cl (the mean of 3 such atoms, at 693.16 eV in r²SCAN, which lie from 692.35 to 694.77)", "eV": {"r²SCAN": -5.67, "RPBE": -5.62, "PBEsol": -5.43}, "initial-state_part_in_r²SCAN_eV": -2.26, "final-state_part_in_r²SCAN_eV": -3.41}], "in_r²SCAN": {"bader_charge_without_and_with_the_hole_e": [-0.57, -0.02], "species'_gain_of_bader_electrons_with_the_hole": 0.52, "correction_for_the_hole's_images_already_included_eV": -0.02}}, {"line": "F 1s", "atom": "F4", "which_is": "F in ClF, bonded to Cl", "atoms_like_it_with_itself": 1, "bond_lengths_ang": {"Cl": [1.72]}, "height_over_the_clean_face's_outermost_heavy_atom_ang": 3.1, "binding_energy_eV": {"r²SCAN": 683.22, "RPBE": 683.21, "PBEsol": 683.29}, "shifts": [{"from": "free ClF3's F bonded to Cl (the mean of 3 such atoms, at 693.16 eV in r²SCAN, which lie from 692.35 to 694.77)", "eV": {"r²SCAN": -4.94, "RPBE": -4.95, "PBEsol": -4.86}, "initial-state_part_in_r²SCAN_eV": -1.47, "final-state_part_in_r²SCAN_eV": -3.47}], "in_r²SCAN": {"bader_charge_without_and_with_the_hole_e": [-0.47, 0.03], "species'_gain_of_bader_electrons_with_the_hole": 0.73, "correction_for_the_hole's_images_already_included_eV": -0.02}}, {"line": "Ru 3d5/2", "atom": "Ru5", "which_is": "surface Ru bonded to 9 Ru, and to F of the species", "atoms_like_it_with_itself": 1, "bond_lengths_ang": {"Ru": "2.56 to 2.72", "species F": [2.01]}, "height_over_the_clean_face's_outermost_heavy_atom_ang": 0.0, "binding_energy_eV": {"r²SCAN": 280.15, "RPBE": 280.14, "PBEsol": 280.15}, "shifts": [{"from": "the substrate's own line", "eV": {"r²SCAN": 0.15, "RPBE": 0.15, "PBEsol": 0.15}, "initial-state_part_in_r²SCAN_eV": 0.23, "final-state_part_in_r²SCAN_eV": -0.08}], "in_r²SCAN": {"bader_charge_without_and_with_the_hole_e": [0.35, 0.02], "correction_for_the_hole's_images_already_included_eV": 0.0}}, {"line": "Ru 3d5/2", "atom": "Ru6", "which_is": "surface Ru bonded to 2 H and 9 Ru", "atoms_like_it_with_itself": 1, "bond_lengths_ang": {"H": [1.88, 1.88], "Ru": "2.55 to 2.72"}, "height_over_the_clean_face's_outermost_heavy_atom_ang": 0.0, "binding_energy_eV": {"r²SCAN": 279.71, "RPBE": 279.72, "PBEsol": 279.71}, "shifts": [{"from": "the substrate's own line", "eV": {"r²SCAN": -0.28, "RPBE": -0.27, "PBEsol": -0.28}, "initial-state_part_in_r²SCAN_eV": -0.22, "final-state_part_in_r²SCAN_eV": -0.06}], "in_r²SCAN": {"bader_charge_without_and_with_the_hole_e": [0.17, -0.15], "correction_for_the_hole's_images_already_included_eV": 0.0}}, {"line": "Ru 3d5/2", "atom": "Ru7", "which_is": "surface Ru bonded to 2 H and 9 Ru, and to F of the species", "atoms_like_it_with_itself": 1, "bond_lengths_ang": {"H": [1.98, 2.04], "Ru": "2.60 to 2.75", "species F": [2.1]}, "height_over_the_clean_face's_outermost_heavy_atom_ang": 0.0, "binding_energy_eV": {"r²SCAN": 280.06, "RPBE": 280.06, "PBEsol": 280.06}, "shifts": [{"from": "the substrate's own line", "eV": {"r²SCAN": 0.07, "RPBE": 0.06, "PBEsol": 0.06}, "initial-state_part_in_r²SCAN_eV": 0.15, "final-state_part_in_r²SCAN_eV": -0.08}], "in_r²SCAN": {"bader_charge_without_and_with_the_hole_e": [0.35, 0.02], "correction_for_the_hole's_images_already_included_eV": 0.0}}, {"line": "Ru 3d5/2", "atom": "Ru8", "which_is": "surface Ru bonded to 2 H and 9 Ru, and to Cl of the species", "atoms_like_it_with_itself": 1, "bond_lengths_ang": {"H": [1.85, 1.97], "Ru": "2.62 to 2.79", "species Cl": [2.6]}, "height_over_the_clean_face's_outermost_heavy_atom_ang": 0.0, "binding_energy_eV": {"r²SCAN": 279.82, "RPBE": 279.83, "PBEsol": 279.83}, "shifts": [{"from": "the substrate's own line", "eV": {"r²SCAN": -0.17, "RPBE": -0.16, "PBEsol": -0.16}, "initial-state_part_in_r²SCAN_eV": -0.12, "final-state_part_in_r²SCAN_eV": -0.05}], "in_r²SCAN": {"bader_charge_without_and_with_the_hole_e": [0.23, -0.08], "correction_for_the_hole's_images_already_included_eV": 0.0}}], "agreement_of_the_functionals": {"shifts_whose_sign_they_agree_on": 7, "shifts_whose_sign_they_disagree_on": 0, "other_shifts_within_0.1_eV_of_zero_in_one_or_more": 1, "their_mean_span": "0.11 eV, or 4% of the shifts' mean size"}, "clean_face's_top_atoms'_binding_energies_in_r²SCAN_eV": ["Ru bonded to 3 H and 9 Ru, 0.0 Å deep: 279.77", "Ru bonded to 12 Ru, 2.1 Å deep: 280.10"], "structure": {"about": "In Å, with z along the outward normal. The atoms with lines are numbered, and the rest of the species and the slab's nearest atoms follow.", "cell_ang": [[10.788, 0.0, 0.0], [-5.394, 9.343, 0.0], [0.0, 0.0, 20.0]], "atoms": ["Cl1 0.00 0.00 0.00", "F2 -0.78 -2.66 -0.68", "F3 -1.95 -0.18 -0.53", "F4 1.65 0.19 0.47", "Ru5 -0.93 -2.36 -2.66", "Ru6 0.42 -4.68 -2.67", "Ru7 -2.25 -0.01 -2.60", "Ru8 0.37 0.03 -2.58", "H 0.88 -2.64 -0.95", "H 1.83 -0.75 -1.75", "H -0.95 -5.41 -1.61", "H 1.77 -5.42 -1.59", "H 0.42 1.76 -1.65", "H -3.76 -0.83 -1.63", "H -2.29 1.77 -1.59", "H -2.60 -3.24 -1.57", "H 1.70 -2.45 -0.78", "Ru 0.41 -6.20 -4.72", "Ru -0.94 -3.86 -4.73", "Ru 0.41 -1.54 -4.70", "Ru -2.29 -1.53 -4.71", "Ru 1.76 -3.88 -4.74", "Ru -0.94 0.79 -4.72", "Ru -3.63 0.79 -4.70", "Ru 1.74 0.78 -4.70", "Ru 1.73 -2.36 -2.54", "Ru 1.77 -6.99 -2.62", "Ru 3.10 -4.67 -2.65", "Ru -0.95 -6.99 -2.64", "Ru -2.31 -4.66 -2.64", "Ru -0.95 2.38 -2.65", "Ru 1.77 2.36 -2.63"]}, "run_times": ["the ground state of a slab in VASP, in PBEsol and then RPBE and then r²SCAN (84 atoms): 1,464 s on 16 vCPUs (Intel Xeon).", "a core hole of a slab in VASP, in PBEsol and then RPBE and then r²SCAN, 8 runs (84 atoms): 1,209 to 2,128 s each on 16 vCPUs (AMD EPYC, Intel Xeon)."]}